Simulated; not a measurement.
{"formula": "BaInTaO5", "space_group": "C2/c", "property": "refractive index and optical absorption", "method": {"name": "r²SCAN by independent particles, moved to HSE06's gap, without excitons, local fields, phonons or spin–orbit coupling", "program": "dft", "known_error": "In our tests on 54 crystals with direct gaps over 1.2 eV, it missed the refractive index measured below the gap by 3% on average, while Abbe numbers were about a quarter too high, and absorption near the edge was often only half the measured."}, "notes": ["The onsets share the error of HSE06's gap. In our tests on 35 oxides of early transition metals to which it gave over 4 eV, HSE06's gap was always wider than the measured one, mostly an edge of absorption, by 1.0 eV on average.", "The remaining notes are on the crystal's structure and ground state.", "In a wide-gap oxide of Ti, V, Nb, Ta, Mo or W, the gap in r²SCAN is typically 0 to 15% below the measured edge of absorption, by our tests."], "values": {"refractive_index_at_long_wavelengths": 1.96, "electronic_permittivity": 3.84, "refractive_index_at_589_nm": 2.0, "refractive_index_at_589_nm_by_polarisation": {"at 3° from a": 1.99, "along b": 2.01, "nearly perpendicular to the ab plane": 2.02}, "birefringence_at_long_wavelengths": 0.023, "birefringence_at_589_nm": 0.027, "abbe_number": 30, "onset_of_direct_absorption_at_1_per_μm_eV": 4.71, "onset_above_band_gap_eV": 0.43, "onset_of_direct_absorption_at_10_per_μm_eV": 5.3, "direct_absorption_at_589_nm_per_μm": 0, "efficiency_of_an_ideal_solar_cell_0.5_μm_thick_by_direct_absorption_percent": 0.0}, "structure": {"cell": {"a": 7.218, "b": 9.798, "c": 7.71, "beta": 113.15}, "sites": [["Ba", "4e", 0, 0.3272, 0.25], ["In", "4e", 0, 0.691, 0.25], ["Ta", "4a", 0, 0, 0], ["O", "4e", 0, 0.0471, 0.25], ["O", "8f", 0.0939, 0.1907, 0.5827], ["O", "8f", 0.2143, 0.4416, 0.9186]], "relaxed_in": "r²SCAN", "starting_structure": "a guess, made by putting other elements into a known structure and scaling its cell"}, "ground_state": {"method": "r²SCAN", "program": "dft", "energy_above_hull_meV_per_atom": 96, "magnetic_order": "none"}, "notes_on_the_results": {"notes": ["Every transition is moved up by 1.04 eV, which makes the least direct gap 4.28 eV, as in HSE06. That is also its band gap.", "The transition across r²SCAN's least direct gap, at Γ, is forbidden or nearly so: its Kane energy 2|p|²/m is under 0.01 eV. The first transition at that point whose mean Kane energy is 1 eV or more lies 0.38 eV higher.", "Direct absorption that is under 1 per μm, but can still matter in a thick piece, begins at the least direct gap of 4.28 eV.", "Some polarisation reaches 1 per μm at 4.66 eV, and at 4.78 eV all of them do, a spread of 0.12 eV. The first polarisation lies at 48° from a and the last along b, 90° apart.", "Up to 11 eV, the mean ε₂, smoothed by 0.1 eV, has a peak of 6.5 at 6.5 eV."]}, "run_times": {"this_property": ["HSE06 single point with band energies (16 atoms, 3×3×3 k-mesh, bands at 6 k-points): 25 s on 16 vCPUs (AMD EPYC).", "r²SCAN single point with independent-particle optics, 2 runs (16 atoms, 84 k-points): 30 s (1 k-point for the optics, 47 empty bands) and 8.8 min (73 empty bands, k·p interpolation between the k-points) on 4 vCPUs (AMD EPYC).", "Together these used 44 vCPU-minutes."]}}